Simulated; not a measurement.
{"formula": "NiPtAl2", "space_group": "P4/mmm", "property": "electric field gradients and quadrupole couplings", "method": {"name": "r²SCAN", "program": "our DFT code", "known_error": "These runs use's own PAW data, which differ from the ground state's."}, "notes": ["The gradients are for atoms at rest. Vzz is the tensor's principal value of largest size. A coupling is the size of eQVzz/h, for the isotope's tabulated quadrupole moment Q (Stone, IAEA, INDC(NDS)-0833, 2021).", "Spin–orbit coupling is left out, which can move the gradients at and beside Pt. In our tests it moved some heavy elements' by next to nothing, and Bi's in Bi₂Se₃ by over half.", "We haven't compared a gradient at Pt with measurement, so the known error doesn't cover it."], "caution": "Some of these results are doubtful; see the notes after them.", "structure": {"cell": {"a": 4.067, "c": 3.193}, "sites": [["Ni", "1a", 0, 0, 0], ["Pt", "1c", 0.5, 0.5, 0], ["Al", "2e", 0, 0.5, 0.5]], "relaxed_in": "r²SCAN", "starting_structure": "a calculated one from the Alexandria database"}, "values": {"sites": {"Ni": {"Vzz_1e21_V_per_m2": 1.04, "asymmetry": 0.0, "isotope": "61Ni", "quadrupole_coupling_size_MHz": 4.05, "highest_NQR_line_MHz": 2.03}, "Pt": {"Vzz_1e21_V_per_m2": 12.4, "asymmetry": 0.0, "Vzz_axis": "along c"}, "Al": {"Vzz_1e21_V_per_m2": 0.45, "asymmetry": 0.88, "isotope": "27Al", "quadrupole_coupling_size_MHz": 1.59, "highest_NQR_line_MHz": 0.43}}}, "ground_state": {"method": "r²SCAN", "program": "our DFT code", "energy_above_hull_meV_per_atom": 73, "magnetic_order": "none"}, "notes_on_the_results": {"notes": ["By Löwdin's projections in our DFT code, Pt's d orbitals hold 9.08 electrons, and dxy + dx²−y² − (dxz + dyz)/2 − dz² is −0.03, with z along the axis of Vzz. These counts move charge from anions to cations, so they compare only between sites with like neighbours, and to about 0.03 electron. A positive imbalance makes Vzz more positive, but uneven p orbitals, which aren't counted, often outweigh it.", "The gradient at Pt is what is left of large parts that cancel.", "The gradient at Ni is less sure than the known error says. In our repeats of gradients over 0.3 × 10²¹ V/m² that passed our other checks, our DFT code's and VASP's sizes differed by over a quarter at 17 of 48 sites of Ni, against 4% of the sites of most other elements.", "At Ni and Al, a coarser mesh of k-points may change the gradient by up to a quarter, or by 0.04 × 10²¹ V/m² where it is small.", "Where the asymmetry is near 1, Vzz's sign and axis say little.", "The remaining notes are on the crystal's structure and ground state.", "Another structure of this formula, one from Alexandria in space group Fm-3m, lies 34 meV per atom below the crystal."]}, "run_times": {"this_property": ["Our DFT code, r²SCAN single point with electric field gradients (4 atoms, 18,816 k-points): 96 s on 4 vCPUs (Intel Xeon).", "Our DFT code, r²SCAN single point with electric field gradients on a coarser k-mesh as a check (4 atoms, 7,056 k-points): 16 s on 4 vCPUs (Intel Xeon).", "Our DFT code, r²SCAN single point (4 atoms, 4,056 k-points): 13 s on 4 vCPUs (Intel Xeon).", "Together these used 8.3 vCPU-minutes."]}}